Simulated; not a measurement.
{"formula": "SrIn2As2O7", "space_group": "R32", "property": "refractive index and optical absorption", "method": {"name": "r²SCAN by independent particles, moved to HSE06's gap, without excitons, local fields, phonons or spin–orbit coupling", "program": "dft", "known_error": "In our tests on 54 crystals with direct gaps over 1.2 eV, it missed the refractive index measured below the gap by 3% on average, while Abbe numbers were about a quarter too high, and absorption near the edge was often only half the measured."}, "notes": ["The remaining notes are on the crystal's structure and ground state.", "The gap in r²SCAN is typically 20 to 30% too narrow, by our tests."], "values": {"refractive_index_at_long_wavelengths": 1.76, "electronic_permittivity": 3.11, "refractive_index_at_589_nm": 1.8, "refractive_index_at_589_nm_by_polarisation": {"across c": 1.83, "along c": 1.75}, "birefringence_at_long_wavelengths": 0.067, "birefringence_at_589_nm": 0.076, "abbe_number": 26, "onset_of_direct_absorption_at_1_per_μm_eV": 4.43, "onset_above_band_gap_eV": 0.14, "onset_of_direct_absorption_at_10_per_μm_eV": 4.55, "direct_absorption_at_589_nm_per_μm": 0, "efficiency_of_an_ideal_solar_cell_0.5_μm_thick_by_direct_absorption_percent": 0.0}, "structure": {"cell": {"a": 5.479, "c": 26.031}, "sites": [["Sr", "3a", 0, 0, 0], ["In", "6c", 0, 0, 0.4248], ["As", "6c", 0, 0, 0.2395], ["O", "3b", 0, 0, 0.5], ["O", "18f", 0.0412, 0.3936, 0.94]], "relaxed_in": "r²SCAN", "starting_structure": "a guess, made by putting other elements into a known structure and scaling its cell"}, "ground_state": {"method": "r²SCAN", "program": "dft", "energy_above_hull_meV_per_atom": 146, "magnetic_order": "none"}, "notes_on_the_results": {"notes": ["Every transition is moved up by 0.88 eV, which makes the least direct gap 4.29 eV, as in HSE06. That is also its band gap.", "The transition across r²SCAN's least direct gap, at Γ, is weak: its Kane energy 2|p|²/m is 0.33 eV, as a mean over polarisations (0.00 across c and 1.0 along c). The first transition at that point whose mean Kane energy is 1 eV or more lies 1.49 eV higher.", "Some polarisation reaches 1 per μm at 4.31 eV, and at 4.51 eV all of them do, a spread of 0.20 eV. By axis, it is first reached at 4.51 eV across c and 4.31 eV along c.", "Up to 11 eV, the mean ε₂, smoothed, has 5 peaks, of which the lowest in energy and the most prominent are 2.3 at 4.7 eV, 3.6 at 6.1 eV, 3.3 at 7.0 eV and 3.1 at 9.8 eV.", "The onsets share the error of HSE06's gap. In our tests on crystals other than halides to which it gave 4 to 6 eV, HSE06 missed 14 measured band gaps by 0.4 eV on average, nearly always too narrow, and 28 edges of absorption by as much, either way."]}, "run_times": {"this_property": ["HSE06 single point with band energies (12 atoms, 25 k-points, bands at 5 k-points): 24 s on 16 vCPUs (AMD EPYC).", "r²SCAN single point with independent-particle optics, 2 runs (12 atoms, 108 k-points): 26 s (1 k-point for the optics, 27 empty bands) and 7.2 min (50 empty bands) on 4 vCPUs (AMD EPYC).", "Together these used 37 vCPU-minutes."]}}